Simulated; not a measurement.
{"material": "amorphous SiO₂/largely crystalline HfO₂ with an oxide layer of 75% V and 25% Ca", "family": "dipole layers between amorphous silica and largely crystalline hafnia", "design": {"dopant": "Ca", "codopant": "V", "share": 75}, "added_cations_1e14_per_cm2": {"Ca": 1.81, "V": 5.44}, "method": "Learned potentials made this structure. NEP89 quenched the two films, and PET-MAD relaxed them, and then, with every mass set to 25 u, melted the middle of the stack at 5000 K, held it at 3200 K for 4.5 ps, cooled it to 1400 K in 9 ps and then to 100 K, and relaxed it. r²SCAN at 500 eV (PAW, Γ point, dipole correction) then relaxed it for up to 12 steps, towards 0.12 eV/Å. Atoms tagged 0 stayed where the potentials put them, and those tagged 2 moved as one body. The undoped stacks' and crystalline oxides' values were calculated beforehand in the DFT code, with the same PAW files. A threshold shift is the vacuum step of a blank, which is the same stack with a layer of HfO₂, less this stack's.", "check_against_measurements": "This method missed its check: for six elements, differences between mean shifts were 0.32 V off, where 0.25 was allowed and predicting no change gives 0.44. That supports a large change's direction, and not its size. The other quantities are unchecked. No measured shift was compared for Ca. No measured shift was compared for V.", "limits": "There is no silicon channel, gate metal or fixed charge, and the layer was put at the interface by hand. The potentials have no explicit long-range electrostatics. PET-MAD's energies favour large dipoles more than r²SCAN's do, so it probably exaggerates differences between layers. The slab's free faces can set its gap. The melt's height is fixed by an assumed volume for each oxide, which the added thickness mostly repeats.", "note": "This is one small glass. Its step scatters from glass to glass by 0.6 to 1.2 V, depending on the layer, so only the mean of many is a prediction. A state's shares are as the DFT code divides it among the atoms, and another division would give other shares.", "zero_of_the_shifts": "The blank only adds HfO₂ to HfO₂, which should shift nothing, yet its vacuum step lies 0.26 ± 0.05 V from that of the stack with no layer, for an unknown cause. So the zero of these shifts is unsure by about that much, and those from the blank were mostly more negative than the measured ones.", "threshold_shift_of_all_cells_V": {"mean": -0.392, "standard_error": 0.072, "cells": 125, "mean_from_the_stack_with_no_layer": -0.116}, "r2SCAN": {"vacuum_step_hafnia_less_silica_eV": -0.995, "slab_gap_eV": 2.273, "highest_filled_state_shares": {"Si": 0.0, "O": 0.95, "Hf": 0.05, "V": 0.01, "Ca": 0.0}, "lowest_empty_state_shares": {"Si": 0.03, "O": 0.26, "Hf": 0.0, "V": 0.71, "Ca": 0.0}, "threshold_shift_V": -1.097, "largest_force_left_eV_per_angstrom": 0.115, "dopants": {"Ca": {"effective_coordination_number": 4.23, "oxygen_bond_angstrom": 2.296, "share_of_its_oxygens_on_Si": 0.78, "share_of_its_oxygens_on_Hf": 0.56}, "V": {"effective_coordination_number": 3.73, "oxygen_bond_angstrom": 1.708, "share_of_its_oxygens_on_Si": 0.3, "share_of_its_oxygens_on_Hf": 0.61}}, "Si_O_Si_bridges": 41, "oxygens_on_one_Si": 14, "O_O_bonds": 0}, "structure_from_the_learned_potentials": {"cell_angstrom": [10.5, 10.5, 30.0], "elements": "Si O Si Si Si O O O O Si O O Si O O O O O Si O O Si O O Si Si O Si O Si O O O O Si O O Si O Si O O O Si Si O Si Si Si O Si O O O Si O O O O O O O O Si O O O O O Si O O O Hf Hf Hf Hf Hf Hf O Hf O Hf O O O O O Hf Hf O O O O Hf O O O Hf O O O O O Hf O O O O Hf Hf Hf Hf O O O O O O O O Hf O Hf O O O Hf O O O O Hf O O O O Hf O Hf O O Hf O O V O V V O Ca Ca V O O O O O V O O V O O O O O O O", "tags": "1111011000111011111000110010011000100100011110010011110001100100001101111212212111112121222112222111121212112122121122111121122111221122222212221111111111111111111111111", "positions_angstrom": [[8.908, 8.821, 12.051], [8.653, 10.44, 12.204], [4.874, 8.612, 10.557], [2.414, 7.504, 9.696], [8.864, 7.868, 6.556], [10.076, 2.272, 11.998], [1.584, 6.471, 13.666], [5.533, 2.681, 6.894], [7.373, 4.471, 6.254], [2.384, 2.802, 9.109], [0.126, 5.734, 15.791], [9.294, 4.229, 10.511], [4.987, 5.792, 11.844], [10.433, 10.126, 8.784], [5.152, 10.219, 10.748], [8.743, 1.295, 9.966], [8.193, 8.377, 10.659], [3.23, 1.636, 9.888], [7.486, 7.579, 9.47], [9.747, 3.645, 5.605], [7.304, 3.575, 8.698], [9.928, 2.061, 5.985], [4.963, 2.42, 12.86], [8.046, 8.19, 13.318], [4.35, 5.27, 9.013], [6.373, 3.944, 7.404], [3.234, 8.75, 10.342], [0.784, 9.171, 7.772], [3.167, 4.187, 8.894], [1.926, 5.749, 12.238], [1.724, 6.621, 10.878], [6.188, 0.344, 5.875], [8.029, 0.079, 7.72], [1.421, 7.861, 8.458], [0.108, 3.524, 11.13], [2.064, 2.247, 7.646], [4.922, 0.519, 8.227], [0.727, 1.162, 14.736], [10.311, 8.581, 6.635], [8.949, 4.845, 6.386], [3.718, 6.763, 9.093], [10.422, 8.44, 12.117], [5.766, 5.624, 17.054], [8.438, 4.654, 9.219], [4.736, 1.002, 9.801], [1.906, 10.106, 7.089], [2.13, 1.106, 6.512], [8.75, 1.398, 11.589], [5.07, 1.144, 6.727], [5.334, 5.141, 7.745], [1.582, 6.222, 15.317], [1.876, 7.746, 15.84], [5.649, 2.259, 10.31], [7.639, 5.978, 9.697], [7.746, 10.481, 6.114], [3.649, 1.097, 5.929], [9.071, 6.394, 5.881], [5.127, 5.04, 10.394], [2.667, 5.077, 15.739], [9.815, 1.931, 7.614], [0.899, 1.515, 5.514], [9.686, 8.645, 15.373], [9.45, 4.824, 7.943], [9.256, 0.728, 8.553], [8.181, 7.773, 8.041], [7.981, 8.925, 5.675], [3.494, 5.394, 12.369], [1.418, 0.549, 13.486], [8.751, 1.072, 5.397], [8.144, 8.566, 14.883], [5.943, 8.103, 9.428], [1.05, 3.082, 9.93], [1.807, 6.455, 20.984], [7.1, 9.132, 24.174], [7.08, 4.851, 20.509], [8.85, 6.548, 23.075], [5.347, 1.296, 23.072], [3.639, 2.302, 20.28], [5.347, 6.545, 23.076], [5.535, 1.5, 20.982], [0.477, 1.842, 17.533], [7.253, 7.549, 15.791], [6.771, 3.794, 17.185], [2.303, 3.838, 20.56], [1.846, 10.427, 24.543], [8.703, 1.115, 20.924], [0.102, 5.139, 22.595], [4.544, 7.876, 16.714], [0.099, 9.134, 24.174], [1.847, 6.546, 23.079], [0.095, 10.388, 22.59], [1.981, 1.101, 21.048], [0.173, 2.154, 19.561], [3.596, 10.383, 22.588], [0.099, 3.882, 24.176], [7.099, 2.409, 22.784], [1.846, 2.732, 24.6], [1.406, 7.402, 18.267], [7.166, 8.373, 20.492], [9.261, 8.971, 20.466], [8.685, 3.797, 20.963], [8.85, 7.983, 24.601], [0.836, 0.178, 16.053], [5.347, 10.424, 24.545], [9.434, 5.464, 17.531], [0.099, 7.665, 22.784], [0.89, 4.493, 12.184], [8.096, 4.79, 16.097], [8.846, 10.425, 24.549], [3.595, 5.558, 20.387], [8.849, 1.297, 23.074], [3.599, 9.132, 24.173], [0.113, 7.417, 20.001], [1.848, 7.986, 24.603], [3.334, 5.263, 18.332], [4.724, 3.373, 16.876], [7.1, 10.382, 22.589], [3.597, 7.658, 22.787], [5.504, 6.3, 20.956], [0.24, 10.325, 18.437], [10.446, 5.362, 19.369], [3.496, 9.566, 20.574], [0.098, 2.416, 22.781], [0.134, 3.865, 20.63], [7.036, 2.407, 18.843], [7.099, 7.659, 22.785], [8.845, 5.174, 24.546], [0.358, 8.834, 17.047], [5.358, 8.989, 20.992], [8.421, 6.599, 20.867], [5.348, 2.732, 24.598], [3.594, 5.131, 22.593], [0.101, 0.145, 20.407], [7.055, 10.258, 19.416], [7.096, 5.133, 22.59], [3.597, 2.409, 22.785], [5.346, 5.174, 24.548], [3.597, 3.881, 24.176], [8.85, 2.733, 24.602], [1.845, 1.298, 23.071], [3.808, 0.555, 19.369], [5.348, 7.984, 24.599], [7.098, 3.88, 24.174], [1.848, 5.175, 24.555], [8.933, 0.926, 17.063], [3.047, 7.969, 17.808], [7.71, 4.983, 18.612], [6.091, 7.242, 17.075], [5.988, 3.081, 11.884], [2.661, 9.511, 17.654], [9.695, 3.822, 14.832], [1.297, 8.898, 13.657], [3.22, 4.072, 17.135], [7.557, 2.342, 12.201], [9.508, 1.42, 14.52], [1.033, 2.575, 15.456], [3.692, 7.744, 19.403], [5.072, 7.435, 11.739], [7.112, 1.248, 20.095], [2.364, 2.783, 17.917], [1.431, 9.024, 20.498], [8.18, 1.02, 15.615], [9.559, 7.528, 18.049], [9.966, 3.517, 17.333], [7.415, 10.022, 15.136], [6.085, 4.846, 12.571], [6.646, 7.693, 18.62], [4.976, 3.937, 20.146], [7.12, 2.331, 15.727]]}, "structure_after_r2SCAN": {"cell_angstrom": [10.5, 10.5, 30.0], "elements": "Si O Si Si Si O O O O Si O O Si O O O O O Si O O Si O O Si Si O Si O Si O O O O Si O O Si O Si O O O Si Si O Si Si Si O Si O O O Si O O O O O O O O Si O O O O O Si O O O Hf Hf Hf Hf Hf Hf O Hf O Hf O O O O O Hf Hf O O O O Hf O O O Hf O O O O O Hf O O O O Hf Hf Hf Hf O O O O O O O O Hf O Hf O O O Hf O O O O Hf O O O O Hf O Hf O O Hf O O V O V V O Ca Ca V O O O O O V O O V O O O O O O O", "tags": "1111011000111011111000110010011000100100011110010011110001100100001101111212212111112121222112222111121212112122121122111121122111221122222212221111111111111111111111111", "positions_angstrom": [[9.008, 8.84, 12.002], [8.744, 10.45, 12.186], [4.856, 8.56, 10.589], [2.395, 7.473, 9.688], [8.864, 7.868, 6.556], [10.115, 2.264, 11.924], [1.659, 6.63, 13.545], [5.533, 2.681, 6.894], [7.373, 4.471, 6.254], [2.384, 2.802, 9.109], [0.25, 6.034, 15.693], [9.286, 4.246, 10.509], [4.959, 5.729, 11.843], [10.433, 10.126, 8.784], [5.096, 10.18, 10.748], [8.718, 1.297, 9.948], [8.229, 8.381, 10.649], [3.208, 1.62, 9.887], [7.498, 7.581, 9.477], [9.747, 3.645, 5.605], [7.304, 3.575, 8.698], [9.928, 2.061, 5.985], [5.033, 2.22, 12.956], [8.197, 8.234, 13.305], [4.35, 5.27, 9.013], [6.373, 3.944, 7.404], [3.202, 8.683, 10.419], [0.784, 9.171, 7.772], [3.167, 4.187, 8.894], [1.895, 5.767, 12.19], [1.661, 6.531, 10.781], [6.188, 0.344, 5.875], [8.029, 0.079, 7.72], [1.421, 7.861, 8.458], [0.106, 3.557, 11.123], [2.064, 2.247, 7.646], [4.922, 0.519, 8.227], [0.867, 1.406, 14.614], [10.311, 8.581, 6.635], [8.949, 4.845, 6.386], [3.718, 6.763, 9.093], [10.536, 8.501, 11.993], [5.908, 5.884, 16.938], [8.434, 4.659, 9.216], [4.709, 0.972, 9.807], [1.906, 10.106, 7.089], [2.13, 1.106, 6.512], [8.783, 1.403, 11.568], [5.07, 1.144, 6.727], [5.334, 5.141, 7.745], [1.709, 6.477, 15.204], [2.055, 8.005, 15.659], [5.614, 2.22, 10.362], [7.642, 5.983, 9.697], [7.746, 10.481, 6.114], [3.649, 1.097, 5.929], [9.071, 6.394, 5.881], [5.163, 5.054, 10.371], [2.792, 5.333, 15.616], [9.815, 1.931, 7.614], [0.899, 1.515, 5.514], [9.89, 8.905, 15.246], [9.45, 4.824, 7.943], [9.256, 0.728, 8.553], [8.181, 7.773, 8.041], [7.981, 8.925, 5.675], [3.44, 5.318, 12.272], [1.522, 0.762, 13.358], [8.751, 1.072, 5.397], [8.335, 8.769, 14.825], [5.946, 8.085, 9.466], [1.065, 3.152, 9.924], [1.974, 6.729, 20.847], [7.265, 9.41, 24.035], [7.245, 5.137, 20.378], [9.015, 6.826, 22.936], [5.512, 1.574, 22.934], [3.796, 2.578, 20.098], [5.513, 6.824, 22.938], [5.708, 1.785, 20.834], [0.64, 2.126, 17.41], [7.522, 7.771, 15.822], [6.913, 4.056, 17.044], [2.469, 4.117, 20.424], [2.012, 10.705, 24.405], [8.86, 1.399, 20.79], [0.268, 5.417, 22.457], [4.734, 8.187, 16.599], [0.264, 9.413, 24.036], [2.013, 6.824, 22.941], [0.26, 10.667, 22.452], [2.159, 1.368, 20.902], [0.334, 2.438, 19.43], [3.762, 10.662, 22.45], [0.264, 4.16, 24.038], [7.265, 2.687, 22.646], [2.011, 3.011, 24.462], [1.588, 7.636, 18.107], [7.316, 8.67, 20.388], [9.43, 9.254, 20.353], [8.843, 4.074, 20.828], [9.015, 8.262, 24.463], [0.98, 0.454, 15.943], [5.513, 10.703, 24.407], [9.571, 5.755, 17.424], [0.265, 7.943, 22.646], [0.822, 4.532, 12.229], [8.244, 5.02, 15.973], [9.012, 10.703, 24.411], [3.756, 5.83, 20.249], [9.015, 1.575, 22.936], [3.764, 9.41, 24.034], [0.266, 7.694, 19.885], [2.013, 8.264, 24.465], [3.488, 5.526, 18.189], [4.857, 3.641, 16.734], [7.266, 10.66, 22.45], [3.763, 7.936, 22.649], [5.665, 6.585, 20.83], [0.376, 10.598, 18.309], [10.598, 5.632, 19.241], [3.652, 9.846, 20.438], [0.263, 2.695, 22.643], [0.296, 4.145, 20.508], [7.2, 2.666, 18.699], [7.264, 7.937, 22.647], [9.01, 5.453, 24.408], [0.549, 9.115, 16.934], [5.512, 9.286, 20.876], [8.589, 6.878, 20.739], [5.514, 3.011, 24.46], [3.76, 5.41, 22.454], [0.255, 0.417, 20.269], [7.229, 10.522, 19.281], [7.261, 5.411, 22.452], [3.763, 2.688, 22.647], [5.512, 5.452, 24.41], [3.762, 4.159, 24.038], [9.015, 3.011, 24.464], [2.011, 1.576, 22.932], [3.985, 0.817, 19.222], [5.514, 8.262, 24.461], [7.264, 4.159, 24.036], [2.013, 5.454, 24.417], [9.068, 1.228, 16.948], [3.211, 8.237, 17.663], [7.858, 5.237, 18.475], [6.248, 7.5, 17.0], [5.97, 2.972, 11.957], [2.769, 9.769, 17.481], [9.872, 4.09, 14.762], [1.435, 9.111, 13.489], [3.357, 4.327, 17.001], [7.587, 2.323, 12.196], [9.65, 1.679, 14.425], [1.211, 2.826, 15.314], [3.841, 8.038, 19.262], [5.063, 7.38, 11.77], [7.275, 1.521, 19.958], [2.535, 3.032, 17.82], [1.587, 9.297, 20.344], [8.312, 1.266, 15.501], [9.743, 7.817, 17.951], [10.165, 3.814, 17.192], [7.597, 10.227, 15.019], [5.978, 4.741, 12.618], [6.794, 7.917, 18.553], [5.133, 4.219, 19.984], [7.236, 2.563, 15.587]]}, "run_times": ["melt and quench of 2 cells with the learned potential PET-MAD, 64 runs (169 atoms): 3,159 to 12,857 s each on 4 vCPUs (AMD EPYC, Intel Xeon).", "r²SCAN relaxation, 128 runs (169 atoms): 112 to 1,063 s each on 16 vCPUs (AMD EPYC, Intel Xeon).", "HSE06 single point, 4 runs (169 atoms): 953 to 1,256 s each on 16 vCPUs (AMD EPYC, Intel Xeon)."]}